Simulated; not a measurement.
{"formula": "K4US5", "space_group": "I4", "property": "orbital make-up of the electronic states", "method": {"name": "r²SCAN+rVV10, with Löwdin's projections of the states", "program": "our DFT code", "known_error": "In our tests on 61 crystals, our DFT code and VASP agreed within 0.05 eV on a centre and 1 point on a share nine times in ten, but another choice of orbitals often changes a share by 10 to 60% of itself, and typically moves a centre by 0.1 eV, or by 0.3 for an early metal's d and 0.7 for a metal's p."}, "notes": ["Our DFT code projects the states on free atoms' orbitals, made orthogonal by Löwdin's method, and our own script averages over energy, so counts and shares are approximate.", "A shell's centre is the mean energy of the middle 80% of its filled states, over all its element's atoms, and its marks are the means around their 10% and 90% points. Its count includes its share of the bonds, so a formally empty shell has one too.", "Energies are from the valence-band top, and states are counted down to −12 eV, or −17 for K 3p, U 6d and S 3p. A shell may have gaps between its marks, so its centre is a mean and needn't be a level. Weight in a distant band can pull a mark far out, and the centre too.", "In reality the 5f states of U are much changed by spin–orbit coupling and by correlation, which are left out, so their figures are only a rough guide.", "The shares of the highest filled and the lowest empty state are means over any states that are degenerate with them. Those within 0.3 eV can differ, since a flatter band nearby can outweigh that state.", "The rest of the states lies in shells that aren't named, such as most elements' outer s, or in no orbital, as between the atoms. Most metals' empty p shells aren't projected on, so their neighbours' counts and shares take in part of that weight.", "The d shell of U is wide enough to take in part of the neighbours' states, so its weight in the filled states can be too high.", "The remaining notes are on the crystal's structure and ground state.", "The gap in r²SCAN+rVV10 is typically 20 to 30% too narrow, by our tests.", "With spin–orbit coupling a gap in r²SCAN+rVV10 is usually too narrow, so it needn't be nearer the real one than the gap without."], "values": {"filled_shells": {"K 3p": {"electrons_per_atom": 6.0, "centre_eV": -12.68, "lower_mark_eV": -12.9, "upper_mark_eV": -12.4}, "U 6d": {"electrons_per_atom": 2.9, "centre_eV": null, "lower_mark_eV": null, "upper_mark_eV": -1.6}, "U 5f": {"electrons_per_atom": 2.7, "centre_eV": -1.04, "lower_mark_eV": -1.6, "upper_mark_eV": -0.8}, "S 3p": {"electrons_per_atom": 4.7, "centre_eV": -1.35, "lower_mark_eV": -2.4, "upper_mark_eV": -0.4}}, "shares_within_0.3_eV_of_the_valence_band_top_percent": {"S 3p": 97, "the rest": 2}, "shares_within_0.3_eV_of_the_conduction_band_bottom_percent": {"U 5f": 90, "S 3p": 8, "the rest": 2}, "shares_of_the_highest_filled_state_percent": {"S 3p": 98, "the rest": 2}, "shares_of_the_lowest_empty_state_percent": {"U 5f": 99}}, "structure": {"cell": {"a": 9.67, "c": 6.06}, "sites": [["K", "8c", 0.0913, 0.3046, 0], ["U", "2a", 0, 0, 0.4755], ["S", "2a", 0, 0, 0.051], ["S", "8c", 0.0832, 0.2455, 0.5011]], "relaxed_in": "r²SCAN+rVV10", "starting_structure": "a calculated one from the Alexandria database"}, "ground_state": {"method": "r²SCAN+rVV10", "program": "our DFT code", "energy_above_hull_meV_per_atom": 62, "magnetic_order": "none"}, "notes_on_the_results": {"notes": ["Part of U 6d lies far down, among the s bands, which pull its lower mark down to −11.3 eV, and can pull its centre too, which comes out at −3.72 eV, so neither is given as a value.", "The highest energy at which K 3p holds most of the states is −12.51 eV, and the next band begins 0.85 eV above that."]}, "run_times": {"this_property": ["Our DFT code, r²SCAN+rVV10 single point with density of states (10 atoms, 5×5×5 k-mesh, 11×11×11 k-mesh for the density of states): 90 s on 16 vCPUs (Intel Xeon)."]}}